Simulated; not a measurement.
{"formula": "ZnNiFeF6", "space_group": "P4_2nm", "property": "lattice thermal conductivity", "of": {"temperature_K": 600}, "method": {"name": "the phonons' Boltzmann equation with three-phonon, four-phonon and isotope scattering but none by spins, and wave-like tunnelling between branches, on forces from r²SCAN+U", "program": "The DFT code, phono3py 4.13 and FourPhonon 1.3, with our own scripts for the force constants", "known_error": "In our tests near 300 K, some in PBEsol, crystals that were too anharmonic for this method or had imaginary modes came out at 0.3 to 4 times the measured value."}, "notes": ["The crystal is taken as perfectly ordered, and any mixing of its elements on one kind of site, as in a solid solution, would usually lower the conductivity, and greatly if their masses differ widely.", "The forces are those of the ferrimagnetic state that was calculated, at 0 K. Heat that the spins carry is left out, and so is their scattering of phonons. That scattering would lower the lattice's part, above all where the spins are disordered. In our test at 300 K, MnF₂, MnO and MnTe, and NiO and Fe₂O₃ with a U, came out at 0.7 to 1.4 times their measured conductivities, but Cr₂O₃ at 3.4 times.", "An element's sites are numbered in the order in which the structure lists them.", "Wavevectors q are in the reciprocal axes of the conventional cell.", "The remaining notes are on the crystal's structure and ground state.", "In our tests on five chlorides and bromides, the gap in r²SCAN with a U was up to 1.5 eV too narrow. We have tested no fluoride, whose gap may be several eV too narrow.", "r²SCAN+U can choose the wrong magnetic order, or give one to a crystal that really has none."], "caution": "Some of these results are doubtful; see the notes after them.", "structure": {"cell": {"a": 4.691, "c": 9.511}, "sites": [["Zn", "2a", 0, 0, 0], ["Ni", "2a", 0, 0, 0.3345], ["Fe", "2a", 0, 0, 0.6676], ["F", "4c", 0.1947, 0.1947, 0.1688], ["F", "4c", 0.1981, 0.1981, 0.4953], ["F", "4c", 0.2002, 0.2002, 0.8382]], "relaxed_in": "r²SCAN+U (U = 2.4 eV on Ni and 2.5 eV on Fe)", "starting_structure": "a calculated one from the Alexandria database"}, "values": {"conductivity_W_per_m_K": null}, "ground_state": {"method": "r²SCAN+U", "program": "dft", "energy_above_hull_meV_per_atom": 4, "magnetic_order": "ferrimagnetic", "kind_of_order_is_decided_in_this_method": false}, "notes_on_the_results": {"notes": ["The conductivity isn't settled, since in displacements as large as thermal motion's at 600 K the cubic forces are 31.1% of the harmonic ones, and we trust force constants of the lattice at rest only up to 30%. Its phonons' widths are on average 5.8% of their frequencies. The fitted force constants give no imaginary phonon.", "The solution itself came to 3.71 W/(m K), as a mean over directions. That and the figures below may be far off, and count as no values. In our tests, crystals that were too anharmonic mostly came out at 0.4 to 0.9 times their measured conductivities, but CuI at 4 times. The force constants were fitted to the forces in 78 randomly displaced supercells, with Born charges found by perturbation theory with PBEsol+U, on the crystal as relaxed in that, with a U of 3.5 eV on Fe and 6.2 eV on Ni.", "By direction, the solution came to 3.44 W/(m K) in the plane of a and b, and 4.24 along c.", "The heat capacity is 3.42 MJ/(m³ K). In displacements as large as classical thermal motion's, the cubic forces are 31% of the harmonic ones. The strongest bonds set that figure, which says little of a loosely held atom. Over all the modes, most of which carry little heat, the phonons' widths are on average 5.8% of their frequencies. Four-phonon collisions make 18% of the scattering of those that carry the heat.", "Half of the heat is carried by phonons below 74 cm⁻¹, and nine tenths below 197, in a spectrum that reaches 529. Half is carried by free paths of over 8.0 nm, in modes that hold 1.4% of the heat capacity. Half is carried by phonons that are faster than 2.8 km/s, and half by those that live longer than 2.6 ps. These medians follow whichever modes still carry the heat, so more scattering can raise them.", "By frequency, in steps of 25 cm⁻¹ from zero, the shares of the heat are 6, 28, 17, 18, 9, 6, 3, 4, 3 and 1%, with 5% above 250. By branch, counted from the lowest at each wavevector, the first 6 carry 28, 19, 14, 4, 3 and 3%, and the other 48 together 28%.", "These are the 8 modes with the largest shares of the heat on this mesh of 405 wavevectors, each with its number of equivalent wavevectors, its frequency, speed and lifetime, and their joint share: branch 1 at q = (1/9, 0, 1/5), ×8, 29 cm⁻¹, 2.7 km/s, 24 ps, 3.8%; branch 3 at q = (1/9, 0, 0), ×4, 43 cm⁻¹, 5.3 km/s, 8.8 ps, 3.2%; branch 3 at q = (0, 0, 1/5), ×2, 46 cm⁻¹, 6.5 km/s, 13 ps, 3.0%; branch 3 at q = (1/9, 0, 1/5), ×8, 63 cm⁻¹, 5.8 km/s, 4.0 ps, 2.9%; branch 1 at q = (1/9, 0, 0), ×4, 22 cm⁻¹, 2.8 km/s, 22 ps, 2.3%; branch 2 at q = (1/9, 0, 1/5), ×8, 39 cm⁻¹, 3.8 km/s, 7.3 ps, 2.3%; branch 2 at q = (1/9, 0, 0), ×4, 34 cm⁻¹, 4.3 km/s, 9.6 ps, 2.2%; branch 1 at q = (2/9, 1/9, 0), ×8, 47 cm⁻¹, 4.9 km/s, 5.6 ps, 2.2%. The modes nearest Γ also stand for the longer waves that the mesh misses, so their shares, and those of the lowest frequencies, depend on the mesh. The four-phonon rates are sampled at random, so the lifetime and share of a mode that is scattered mostly that way can be far off.", "It would be 18% higher without four-phonon scattering, 1% higher with one isotope of each element, and the same by relaxation times. Tunnelling between modes gives 22% of it, or 0.82 W/(m K), which is left out of the shares of the heat above. Our own correction for the longest sound waves, which phono3py's mesh samples poorly, gives 9% of the conductivity. In grains of 100 nm, whose walls scatter every phonon, it is 3.25 W/(m K), or 88% as much. That includes 0.82 W/(m K) of tunnelling, which was calculated again with the walls' scattering added to the modes' widths. Of the heat in those grains, tunnelling aside, half is carried below 84 cm⁻¹ and nine tenths below 203, and the lowest three branches carry 55%. With tunnelling, the conductivity within such a grain is 3.03 W/(m K) along a, 3.03 along b and 3.71 along c. Tunnelling isn't calculated again for the mean values without four-phonon scattering and with one isotope of each element, but is held at 0.82 W/(m K).", "By the fitted force constants, the lowest optical mode at Γ is 59 cm⁻¹, moving the atoms mostly perpendicular to c, with 100% of its kinetic energy on F (36% on F3 and 35% on F2); and the lowest mode of the waves that double the cell, at Z, is 47 cm⁻¹, moving the atoms mostly perpendicular to c, with 37% of its kinetic energy on F (13% on F3 and 13% on F2), 23% on Zn, 20% on Ni and 19% on Fe. A mode can be low because its atoms are heavy, so these shares needn't show which atom is held most loosely.", "At 600 K its phonons are strongly damped. Heat then also shifts their frequencies, which is left out, and can change the value by a third or more.", "A separate calculation of its harmonic spectrum, by frozen waves, found no imaginary mode at its own wavevectors.", "The remaining notes are on the crystal's structure and ground state.", "The magnetic order is undecided, since the lowest states are too close to rank with confidence.", "The gap depends on the order: in r²SCAN+U and on the same k-points, another state, with opposed spins and no net moment, has a gap that is 0.14 eV wider."]}, "run_times": {"this_property": ["Drawing of randomly displaced supercells: 2 s on 4 vCPUs (Intel Xeon).", "r²SCAN+U single point, 82 runs (spin-polarised): from 25 s (54 atoms, 2×2×2 k-mesh) to 3.1 min (90 atoms, 2×2×2 k-mesh) on 16 vCPUs, summing to 96 min.", "PBEsol+U single point, 5 runs (18 atoms, spin-polarised): from 7 s (32 k-points, light settings) to 19 s (75 k-points) on 4 vCPUs (AMD EPYC), summing to 60 s.", "PBEsol+U search for the lowest filling of the orbitals, 2 runs (18 atoms, 18 k-points, spin-polarised, light settings): 6 to 21 s each on 4 vCPUs (AMD EPYC).", "PBEsol+U relaxation (18 atoms, 75 k-points, spin-polarised, 5 steps): 12 s on 16 vCPUs (AMD EPYC).", "PBEsol+U single point with band energies (18 atoms, 192 k-points, bands at 59 k-points, spin-polarised): 33 s on 16 vCPUs (AMD EPYC).", "PBEsol+U single point with band energies (18 atoms, 192 k-points, bands at 3 k-points, spin-polarised): 17 s on 4 vCPUs (AMD EPYC).", "PBEsol+U DFPT permittivity and Born charges with their ground state (18 atoms, 64 k-points, spin-polarised): 1.7 min on 16 vCPUs (AMD EPYC).", "phono3py and FourPhonon, phonon Boltzmann transport with three-phonon scattering and randomly sampled four-phonon processes, after a fit of force constants to given forces (18 atoms, 405 three-phonon q-points): 2.9 min on 16 vCPUs (Intel Xeon).", "Together these used 27 vCPU-hours."]}}